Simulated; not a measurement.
{"formula": "Ce(CN2)Cl", "space_group": "P2_1/m", "property": "band gap", "method": {"name": "HSE06, without phonons or spin–orbit coupling", "program": "dft", "known_error": "We have no test on such magnets, and in our tests on 44 magnetic insulators of 3d metals HSE06 missed the measured gap by 0.7 eV on average."}, "notes": ["Whether the gap is direct is judged in the zone of the magnetic cell, which is twice as large as the crystal's primitive cell and folds its bands.", "The remaining notes are on the crystal's structure and ground state.", "r²SCAN leaves the 4f electron of trivalent Ce at the Fermi level, which can make an insulator a metal. A partly filled 4f shell has several states in r²SCAN, and a calculation can end in one that is up to 0.1 eV per atom above the lowest.", "r²SCAN can choose the wrong magnetic order, or give one to a crystal that really has none."], "values": {"band_gap_eV": 4.23, "gap_type": "indirect", "least_direct_gap_eV": 4.29}, "structure": {"cell": {"a": 5.326, "b": 3.968, "c": 7.545, "beta": 100.2}, "sites": [["Ce", "2e", 0.174, 0.25, 0.236], ["C", "2e", 0.348, 0.25, 0.8584], ["N", "2e", 0.1233, 0.25, 0.8813], ["N", "2e", 0.5691, 0.25, 0.84], ["Cl", "2e", 0.7451, 0.25, 0.4582]], "relaxed_in": "r²SCAN", "starting_structure": "a calculated one, made by putting other elements into a structure from the Materials Project or the Crystallography Open Database and relaxing it with the learned potential PET-OMat"}, "ground_state": {"method": "r²SCAN", "program": "dft", "energy_above_hull_meV_per_atom": 0, "band_gap_eV": 1.01, "magnetic_order": "antiferromagnetic"}, "run_times": {"this_property": ["HSE06 single point with band energies (20 atoms, 32 k-points, bands at 8 k-points, spin-polarised): 41 min on 16 vCPUs (Intel Xeon)."]}}